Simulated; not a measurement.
{"material": "amorphous Hf₆₂Ta₂₀La₁₈ oxide", "family": "optical oxide films and glasses", "design": {"base": "Hf", "second": "La", "second_percent": 18, "third": "Ta", "third_percent": 20, "fourth": null, "fourth_percent": 0}, "nominal_atomic_percent": {"Hf": 20.6, "La": 5.98, "O": 66.78, "Ta": 6.64}, "method": "The learned potential PET-MAD-S 1.6 cooled 6 melts of about 98 atoms (starting temperature 4200 to 4500 K) at 92 to 99 K/ps, with its pressure corrected to DFT's, to 45% of their starting temperature, and then to 300 K in a few ps. r²SCAN+rVV10 then relaxed each glass's atoms and volume at 0 K. Springs kept the hot anions from pairing. So fast a quench leaves more disorder than a real glass has, and the composition may really crystallise or unmix. VASP then calculated the cells in r²SCAN+rVV10 at one k-point, without spin. A cell counts as relaxed if no force is over 0.15 eV/Å. A learned potential proposes how the ions follow a strain or a field, and directions in which it slides are pinned. That can leave one cell's modulus a fifth too high. The moduli are Voigt's averages, an upper bound. Neighbours are counted within 1.32 times the cation's usual distance to its three nearest anions, and their means are over the cations. The mean bond length averages each kind of bond's median. The formation energy is from the elements' crystals and molecules, whose runs had their own cutoff and k-meshes, with no correction. The electrons' responses are plain r²SCAN's. The spectrum is of independent electrons on a finer mesh, with the empty bands raised by HSE06's shift. Tauc's line is fitted where α is 30,000 to 200,000 per cm, and no gap is given where it ends well below the cells' lowest transitions. The index is at 633 nm, from ε∞ in a finite field, with that spectrum's dispersion.", "check_against_measurements": {"summary": "Against measurements on dense films and bulk glasses of oxides and oxynitrides, this method's mean error, and its root-mean-square error in a change, were: density 1% low and 5% (45 cases); Young's modulus 18% low and 21% (29 cases); index 1% high and 3% (34 cases); dielectric constant κ 3% low and 37% (76 cases); Tauc gap 13% low and 23% (31 cases, and 1 with no value). Over amorphous materials of all sorts, they were 1% high and 2% for 50 bond lengths, and 1% high and 13% for 53 coordination numbers. No formation energy or thermal conductivity was compared.", "properties": {"density": {"bar": "met", "least_change_taken_as_resolved": "12%"}, "Young's modulus": {"bar": "missed, with an error in a change of 21% (23% among films), against a bar of 11% and 64% for predicting no change", "least_change_taken_as_resolved": "26%"}, "refractive index": {"bar": "missed, with an error in a change of 4.1% among films, against a bar of 3.5% and 19% for predicting no change", "least_change_taken_as_resolved": "7%"}, "dielectric constant κ": {"bar": "missed, with an error in a change of 37% (45% among films), against a bar of 15% and 90% for predicting no change", "least_change_taken_as_resolved": "57%"}, "Tauc gap": {"bar": "missed, with an error in a change of 23%, against a bar of 9% and 39% for predicting no change", "least_change_taken_as_resolved": "26%"}, "mean bond length": {"bar": "missed, with an error in a change of 2.7% among films, against a bar of 2% and 22% for predicting no change", "least_change_taken_as_resolved": "4%"}, "mean coordination number": {"bar": "missed, with an error in a change of 13% (15% among films), against a bar of 10% and 69% for predicting no change", "least_change_taken_as_resolved": "17%"}}}, "density_g_per_cm3": {"mean": 8.668, "standard_error": 0.163, "cells": 6}, "youngs_modulus_gpa": {"mean": 125.315, "standard_error": 8.567, "cells": 6}, "refractive_index": {"mean": 2.096, "standard_error": 0.027, "cells": 4}, "static_dielectric_constant": {"mean": 20.87, "standard_error": 1.467, "cells": 4}, "tauc_gap_ev": {"mean": 5.134, "standard_error": 0.077, "cells": 4}, "mean_coordination": {"mean": 6.622, "standard_error": 0.125, "cells": 6}, "mean_bond_length_angstrom": {"mean": 2.173, "standard_error": 0.004, "cells": 6}, "formation_energy_ev_per_atom": {"mean": -3.608, "standard_error": 0.01, "cells": 6}, "reuss_lower_bound_on_youngs_modulus_gpa": 115.661, "neighbours": {"Hf": {"O": {"number": 6.549, "median_distance_angstrom": 2.113}}, "La": {"O": {"number": 7.8, "median_distance_angstrom": 2.508}}, "O": {"Hf": {"number": 2.028, "median_distance_angstrom": 2.113}, "La": {"number": 0.693, "median_distance_angstrom": 2.508}, "Ta": {"number": 0.574, "median_distance_angstrom": 1.981}}, "Ta": {"O": {"number": 5.795, "median_distance_angstrom": 1.981}}}, "spectrum": {"note": "Near and below the gap it includes the defect states that so fast a quench leaves.", "photon_energy_ev": [4.1, 4.6, 5.1, 5.6, 6.1, 6.6, 7.1, 7.6, 8.1], "epsilon_2": [0.0, 0.0, 0.033, 0.349, 1.313, 2.708, 4.095, 4.809, 5.185]}, "notes_on_the_results": {"remarks": ["HSE06's highest filled and lowest empty levels at Γ, which may be a defect's, lie 4.88, 4.87, 5.14, 5.04 eV apart in the cells. It puts the six levels on each side of the gap 1.11 eV further apart, on average, than r²SCAN does.", "Tauc's line is fitted to the cells' mean r²SCAN spectrum of independent electrons, raised by that much, where α is 30,000 to 200,000 cm⁻¹. α first reaches 10,000 cm⁻¹ at 5.30 eV and 100,000 cm⁻¹ at 5.95 eV.", "The cells' own indices are 2.133, 2.133, 2.019, 2.098, and those cells' mean density is 8.636 g/cm³."]}, "run_times": ["melt and quench on the learned potential PET-MAD-S 1.6 (with VASP's single points, to correct its pressure), 6 runs (96 to 102 atoms): 4,973 to 8,378 s each on 4 vCPUs (AMD EPYC).", "r²SCAN+rVV10 relaxation in VASP, 6 runs (96 to 102 atoms): 533 to 1,515 s each on 16 vCPUs (AMD EPYC).", "r²SCAN response to a field in VASP, 4 runs (97 to 102 atoms): 2,616 to 4,198 s each on 16 vCPUs (AMD EPYC).", "r²SCAN+rVV10 force constants in VASP, 4 runs (97 to 102 atoms): 882 to 1,344 s each on 16 vCPUs (AMD EPYC).", "r²SCAN+rVV10 elastic constants in VASP, 6 runs (96 to 102 atoms): 1,340 to 4,345 s each on 16 vCPUs (AMD EPYC, Intel Xeon).", "HSE06 levels in VASP, 4 runs (97 to 102 atoms): 430 to 584 s each on 16 vCPUs (AMD EPYC).", "r²SCAN optical spectrum in VASP, 4 runs (97 to 102 atoms): 733 to 1,508 s each on 16 vCPUs (AMD EPYC, Intel Xeon)."]}